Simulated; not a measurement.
{"formula": "Sr(AsF6)2", "space_group": "Pm-3m", "property": "lattice thermal conductivity", "of": {"temperature_K": 300}, "method": {"name": "harmonic phonons by finite displacements in r²SCAN", "program": "Our DFT code for the forces and phonopy 4.13 for the interpolation, with our own scripts for the force constants and sums", "known_error": "In our tests of r²SCAN, 11 of 136 crystals with a measured structure had an imaginary mode, and in 7 crystals whose lowest mode was at 20i to 73i cm⁻¹, VASP's lay within 9 cm⁻¹ of it."}, "notes": ["The remaining notes are on the crystal's structure and ground state.", "The gap of a halide in r²SCAN is typically 25 to 35% too narrow, by our tests."], "caution": "Some of these results are doubtful; see the notes after them.", "structure": {"cell": {"a": 9.844}, "sites": [["Sr", "1a", 0, 0, 0], ["Sr", "3d", 0.5, 0, 0], ["As", "8g", 0.2521, 0.2521, 0.2521], ["F", "24m", 0.1288, 0.1288, 0.3034], ["F", "24m", 0.3639, 0.3639, 0.184]], "relaxed_in": "r²SCAN", "starting_structure": "a calculated one from the Materials Project"}, "values": {"conductivity_W_per_m_K": null}, "ground_state": {"method": "r²SCAN", "program": "our DFT code", "energy_above_hull_meV_per_atom": 93, "magnetic_order": "none"}, "notes_on_the_results": {"notes": ["No conductivity was calculated, since the Boltzmann equation needs every phonon to be real.", "There are imaginary modes at 4 of the 4 wavevectors that were calculated. The lowest calculated mode is 101i cm⁻¹ at Γ. It has 100% of its kinetic energy on F. F moves furthest. So the crystal would distort at 0 K, unless zero-point motion prevents it. Heat can make such a structure stable, which harmonic phonons can't show.", "The remaining notes are on the crystal's structure and ground state.", "The crystal lies 93 meV per atom above another structure of this formula, one built by analogy with a form of MnAs₂F₁₂, in space group I-42d."]}, "run_times": {"this_property": ["Our DFT code, r²SCAN single point (60 atoms, 16 k-points): 38 s on 4 vCPUs (Intel Xeon).", "Our DFT code, r²SCAN single point, 44 runs: from 18 s (60 atoms, 16 k-points) to 4.0 min (120 atoms, 2×2×2 k-mesh) on 16 vCPUs, summing to 69 min.", "Our DFT code, r²SCAN DFPT permittivity and Born charges with their ground state (60 atoms, 3×3×3 k-mesh, further k-points of its own for the field's response): 74 s on 16 vCPUs (Intel Xeon).", "phonopy, phonon spectrum and thermal properties from given force constants (60 atoms): 7 s on 4 vCPUs (AMD EPYC).", "phonopy, phonon density of states from given force constants (60 atoms): 3 s on 4 vCPUs (AMD EPYC).", "Together these used 19 vCPU-hours."]}}